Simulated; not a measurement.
{"formula": "Sr6Bi2O11", "space_group": "P1", "property": "electronic permittivity and Born charges", "method": {"name": "HSE06 perturbation theory, with the ions held, on the structure from r²SCAN", "program": "dft", "known_error": "In our tests of HSE06 on 19 crystals without moments, the electronic permittivity was typically 2% from the measured one, and at worst 35% too low."}, "notes": ["The indices and the reflectance, at normal incidence, hold well below the gap and above the vibrations, and the polarisability is by Clausius and Mossotti's relation. A single permittivity is a mean over directions, and the single index and the reflectance follow from the mean electronic permittivity. The principal indices are listed lowest first, and the birefringence is their spread.", "Tensors have x along a and y in the plane of a and b, and a Born tensor is that of the atom at its site's listed position, with a row for each direction of the field. An element's sites are numbered in the structure's order.", "The structure's stability wasn't tested in HSE06.", "The values leave out spin–orbit coupling.", "The remaining notes are on the crystal's structure and ground state.", "The gap in r²SCAN is typically 20 to 30% too narrow, by our tests."], "values": {"electronic_permittivity": 3.63, "refractive_index": 1.9, "principal_refractive_indices": [1.889, 1.903, 1.922], "birefringence": 0.033, "reflectance_below_the_gap": 0.097, "electronic_polarisability_Å3_per_formula_unit": 34.5, "electronic_permittivity_tensor": [[3.58, 0.02, -0.01], [0.02, 3.63, -0.03], [-0.01, -0.03, 3.68]], "born_charges_e": [{"site": "Sr1", "mean": 2.69, "tensor": [[2.59, -0.01, -0.25], [0.21, 2.69, 0.16], [0.25, 0.01, 2.8]]}, {"site": "Sr2", "mean": 2.46, "tensor": [[2.6, 0.06, 0.03], [-0.04, 2.47, 0.02], [-0.14, 0.06, 2.31]]}, {"site": "Sr3", "mean": 2.46, "tensor": [[2.62, -0.02, -0.12], [0.07, 2.45, 0.01], [-0.16, -0.17, 2.32]]}, {"site": "Sr4", "mean": 2.69, "tensor": [[2.6, -0.03, 0.23], [-0.23, 2.69, 0.16], [-0.25, 0.01, 2.8]]}, {"site": "Sr5", "mean": 2.42, "tensor": [[2.11, -0.23, -0.31], [-0.2, 2.39, -0.07], [-0.2, -0.14, 2.75]]}, {"site": "Sr6", "mean": 2.43, "tensor": [[2.46, -0.01, -0.11], [-0.03, 1.96, 0.25], [-0.03, 0.15, 2.86]]}, {"site": "Sr7", "mean": 2.72, "tensor": [[2.72, 0.14, -0.07], [-0.11, 2.57, -0.3], [-0.15, 0.21, 2.88]]}, {"site": "Sr8", "mean": 2.45, "tensor": [[2.51, -0.03, -0.07], [0.09, 2.52, 0.03], [0.08, 0.17, 2.31]]}, {"site": "Sr9", "mean": 2.45, "tensor": [[2.54, 0.05, 0.06], [-0.08, 2.5, 0.06], [-0.09, 0.17, 2.31]]}, {"site": "Sr10", "mean": 2.72, "tensor": [[2.6, -0.08, -0.29], [0.18, 2.68, 0.04], [0.15, -0.21, 2.87]]}, {"site": "Sr11", "mean": 2.43, "tensor": [[2.1, 0.22, 0.25], [0.24, 2.33, -0.23], [0.17, -0.09, 2.85]]}, {"site": "Sr12", "mean": 2.41, "tensor": [[2.09, 0.23, 0.28], [0.2, 2.4, -0.06], [0.18, -0.14, 2.75]]}, {"site": "Bi1", "mean": 3.84, "tensor": [[4.17, 0.34, 0.03], [0.34, 3.78, 0], [-0.12, -0.06, 3.57]]}, {"site": "Bi2", "mean": 4.35, "tensor": [[4.34, 0.09, 0.02], [-0.04, 4.36, 0.02], [-0.08, -0.01, 4.33]]}, {"site": "Bi3", "mean": 3.83, "tensor": [[3.58, 0, 0], [0, 4.39, 0.13], [0, 0.26, 3.52]]}, {"site": "Bi4", "mean": 4.34, "tensor": [[4.34, -0.06, 0.07], [0.07, 4.37, 0], [0.15, -0.06, 4.33]]}, {"site": "O1", "mean": -2.05, "tensor": [[-2.23, 0.01, 0], [0, -1.99, -0.09], [0, -0.08, -1.94]]}, {"site": "O2", "mean": -2.2, "tensor": [[-2.42, 0.3, -0.41], [0.31, -1.89, 0.14], [-0.36, 0.12, -2.3]]}, {"site": "O3", "mean": -2.2, "tensor": [[-1.88, 0.16, 0.12], [0.13, -2.52, -0.51], [0.03, -0.41, -2.21]]}, {"site": "O4", "mean": -2.14, "tensor": [[-2.42, -0.26, 0.3], [-0.21, -1.85, 0.17], [0.26, 0.18, -2.15]]}, {"site": "O5", "mean": -2.18, "tensor": [[-2.21, 0.34, -0.37], [0.36, -2.15, 0.27], [-0.3, 0.15, -2.18]]}, {"site": "O6", "mean": -1.98, "tensor": [[-1.62, -0.05, 0.06], [-0.12, -2.03, -0.39], [0.06, -0.53, -2.29]]}, {"site": "O7", "mean": -2.1, "tensor": [[-2.36, -0.4, 0.12], [-0.4, -1.9, 0.43], [0.2, 0.36, -2.04]]}, {"site": "O8", "mean": -2.0, "tensor": [[-2.0, 0.11, -0.32], [0.17, -1.66, 0.26], [-0.42, 0.31, -2.32]]}, {"site": "O9", "mean": -2.22, "tensor": [[-2.27, -0.34, 0.23], [-0.43, -2.15, 0.35], [0.27, 0.39, -2.25]]}, {"site": "O10", "mean": -2.2, "tensor": [[-2.28, -0.39, 0.36], [-0.45, -2.19, 0.3], [0.32, 0.28, -2.13]]}, {"site": "O11", "mean": -1.92, "tensor": [[-1.83, 0.14, -0.27], [0.2, -1.77, 0.05], [-0.4, 0.05, -2.15]]}, {"site": "O12", "mean": -2.11, "tensor": [[-1.71, 0.03, -0.22], [0, -2.64, -0.33], [-0.2, -0.34, -1.99]]}, {"site": "O13", "mean": -2.24, "tensor": [[-2.28, 0.3, -0.26], [0.41, -2.16, 0.38], [-0.29, 0.41, -2.28]]}, {"site": "O14", "mean": -1.91, "tensor": [[-1.83, -0.14, 0.28], [-0.2, -1.76, 0.05], [0.4, 0.04, -2.15]]}, {"site": "O15", "mean": -2.18, "tensor": [[-1.9, 0.19, 0.05], [0.13, -2.41, -0.46], [-0.04, -0.39, -2.25]]}, {"site": "O16", "mean": -2.24, "tensor": [[-2.54, -0.32, 0.45], [-0.25, -1.89, 0.25], [0.44, 0.22, -2.28]]}, {"site": "O17", "mean": -2.16, "tensor": [[-2.44, 0.24, -0.31], [0.2, -1.85, 0.21], [-0.3, 0.19, -2.2]]}, {"site": "O18", "mean": -2.06, "tensor": [[-2.03, 0.13, 0.04], [0.13, -2.19, 0.02], [0.07, 0.03, -1.94]]}, {"site": "O19", "mean": -2.18, "tensor": [[-1.81, -0.12, -0.13], [-0.1, -2.5, -0.38], [-0.1, -0.35, -2.22]]}, {"site": "O20", "mean": -2.1, "tensor": [[-2.35, -0.4, 0.4], [-0.4, -1.9, -0.09], [0.42, -0.01, -2.06]]}, {"site": "O21", "mean": -2.11, "tensor": [[-1.71, -0.03, 0.23], [0, -2.62, -0.33], [0.2, -0.35, -1.99]]}, {"site": "O22", "mean": -2.21, "tensor": [[-1.85, -0.15, -0.08], [-0.15, -2.53, -0.52], [-0.03, -0.43, -2.23]]}]}, "structure": {"cell": {"a": 6.062, "b": 6.078, "c": 19.614, "alpha": 81.72, "beta": 82.38, "gamma": 60.26}, "sites": [["Sr", "1a", 0, 0, 0], ["Sr", "1a", 0.0226, 0.0851, 0.8166], ["Sr", "1a", 0.1755, 0.2592, 0.4023], ["Sr", "1a", 0.2254, 0.3612, 0.2188], ["Sr", "1a", 0.3082, 0.315, 0.0292], ["Sr", "1a", 0.3824, 0.4451, 0.6904], ["Sr", "1a", 0.4676, 0.5898, 0.5008], ["Sr", "1a", 0.5226, 0.6326, 0.3185], ["Sr", "1a", 0.6603, 0.7204, 0.9012], ["Sr", "1a", 0.6848, 0.801, 0.7186], ["Sr", "1a", 0.8238, 0.8909, 0.5278], ["Sr", "1a", 0.8713, 0.0465, 0.1902], ["Bi", "1a", 0.0212, 0.2485, 0.6094], ["Bi", "1a", 0.3383, 0.4038, 0.8598], ["Bi", "1a", 0.675, 0.6806, 0.1094], ["Bi", "1a", 0.8461, 0.9556, 0.3592], ["O", "1a", 0.0214, 0.6814, 0.1095], ["O", "1a", 0.0381, 0.526, 0.7933], ["O", "1a", 0.0817, 0.678, 0.9272], ["O", "1a", 0.0919, 0.0686, 0.295], ["O", "1a", 0.1524, 0.6894, 0.4186], ["O", "1a", 0.1639, 0.053, 0.5247], ["O", "1a", 0.1839, 0.4853, 0.5822], ["O", "1a", 0.2193, 0.1048, 0.6949], ["O", "1a", 0.231, 0.1444, 0.9131], ["O", "1a", 0.44, 0.6613, 0.8019], ["O", "1a", 0.4773, 0.8223, 0.0237], ["O", "1a", 0.5106, 0.0535, 0.1376], ["O", "1a", 0.5295, 0.212, 0.3041], ["O", "1a", 0.546, 0.5383, 0.1953], ["O", "1a", 0.5988, 0.1208, 0.7951], ["O", "1a", 0.6114, 0.8392, 0.4236], ["O", "1a", 0.6348, 0.2925, 0.9268], ["O", "1a", 0.6765, 0.5943, 0.6102], ["O", "1a", 0.7474, 0.2476, 0.4244], ["O", "1a", 0.7833, 0.0866, 0.635], ["O", "1a", 0.9076, 0.3078, 0.0813], ["O", "1a", 0.9231, 0.6827, 0.291]], "relaxed_in": "r²SCAN", "starting_structure": "a guess, made by putting other elements into another crystal's structure, and relaxing or resizing it with learned potentials"}, "ground_state": {"method": "r²SCAN", "program": "dft", "energy_above_hull_meV_per_atom": 0, "magnetic_order": "none"}, "run_times": {"this_property": ["HSE06 single point (38 atoms, 9 k-points): 95 s on 16 vCPUs (Intel Xeon).", "HSE06 DFPT permittivity and Born charges with their ground state (38 atoms, 9 k-points, further k-points of its own for the field's response): 6.1 min on 32 vCPUs (Intel Xeon).", "Together these used 3.7 vCPU-hours."]}}